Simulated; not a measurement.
{"formula": "Tl2In2CrCl6", "space_group": "C2/m", "property": "altermagnetism and spin splitting", "method": {"name": "r²SCAN+U+rVV10 (U = 1 eV on Cr)", "program": "dft", "known_error": "Its classing of a given order agreed with a second analysis for all 137 antiferromagnets in our tests, so it is as sure as the calculated order and structure."}, "notes": ["The values leave out spin–orbit coupling.", "The remaining notes are on the crystal's structure and ground state.", "In our tests on five chlorides and bromides, the gap in r²SCAN with a U was up to 1.5 eV too narrow.", "r²SCAN+U+rVV10 can choose the wrong magnetic order, or give one to a crystal that really has none."], "structure": {"cell": {"a": 8.231, "b": 11.634, "c": 7.193, "beta": 105.12}, "sites": [["Tl", "4g", 0, 0.2057, 0], ["In", "4h", 0, 0.3544, 0.5], ["Cr", "2c", 0, 0, 0.5], ["Cl", "4i", 0.1524, 0, 0.2563], ["Cl", "8j", 0.1979, 0.1574, 0.6923]], "relaxed_in": "r²SCAN+U+rVV10 (U = 1 eV on Cr)", "starting_structure": "a calculated one from the Alexandria database"}, "values": {"is_altermagnet": false, "largest_spin_moment_within_a_sphere_μB": 3.45}, "ground_state": {"method": "r²SCAN+U+rVV10", "program": "dft", "energy_above_hull_meV_per_atom": 73, "magnetic_order": "antiferromagnetic"}, "notes_on_the_results": {"notes": ["In the calculated order, spins are opposed in half of the Cr–Cr pairs at 7.13 Å and in none at 7.19 Å. The real crystal's pattern can be another.", "It isn't an altermagnet, since a translation takes one spin's atoms to the other's, which makes the two spins' bands the same at every k-point. None of the orders that were searched is one.", "The remaining notes are on the crystal's structure and ground state.", "The spins lie 7.1 Å or more apart and hardly couple, so they would be paramagnetic at all but the lowest temperatures."]}}